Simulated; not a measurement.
{"material": "rutile TiO₂ with 1 Sb for Ti and 1 N for O in 8 formula units, in the lowest arrangement found, stress-free", "wanted": "its energy against competing phases", "series": ["rutile TiO₂ with 1 M for Ti and 1 N for O in 8 formula units, in the lowest arrangement found, stress-free: M changes", "rutile TiO₂ with n times 1 Sb for Ti and 1 N for O, in the lowest arrangement found, stress-free: the share changes"], "method": "Plane-wave PAW DFT in VASP 6.6.1 (a patched build, r10), at 0 K and without spin, in a neutral periodic cell, Ti₇SbO₁₅N. It has a cutoff of 600 eV, mostly the GW potentials, a correction for Pulay stress, and 16 k-points, moved a quarter of a step off Γ. The learned potential PET-MAD relaxed all 5 distinct arrangements of the added and missing atoms. It then searched for distortions from 184 shaken starts, and PBEsol relaxed its lowest 3 minima and went on from the lowest. The arrangements had two searches, of which the second and longer favoured symmetric ones, and replaced the first only if PBEsol put it 3 meV per formula unit lower. Each functional relaxed the atoms and the lattice itself, and went on downhill wherever a vibration at Γ was unstable, alone or with a strain, whose stiffness was taken from the learned potential. So only distortions with this cell's period were tried. Each other phase has its own search and relaxations, in a cell and on a k-mesh of its own. The α-PbO₂-type cell had no test of its vibrations in DFT. HSE06's energies are for the r²SCAN+rVV10 structures, as PBEsol's on a fine k-mesh plus the hybrid's change from it on a coarse one.", "definitions": "A formula unit is that of the undoped host, TiO₂, with its share of any added or missing atoms. Energies have no zero-point or thermal part, and no surfaces. A cell's framework is the bonds of the cations on Ti's sites, up to 1.3 times each one's mean length. The cell counts as its phase while it keeps most of the ideal framework's bonds, gains few others, and keeps roughly its shape, so it may be tilted, distorted, or rebuilt around a dopant. Coordinations are Hoppe's effective ones.", "known_errors": ["Against measurements, where the first method is judged by marks that were set beforehand.", "The enthalpy from undoped rutile to anatase, brookite and α-PbO₂-type TiO₂, in r²SCAN+rVV10, PBEsol, the LDA and HSE06: 3 changes are off by 169%, 287%, 240% and 305% of their mean size (mark 50%); the sign is right in 0, 0, 0 and 0 of 3 (mark 100%). That misses.", "Every method here puts undoped anatase, brookite and α-PbO₂-type TiO₂ below rutile, though all three are measured to lie above it.", "In four cases, finer k-meshes moved these energies by up to 1.5 meV per formula unit (6% of that difference), and HSE06's by up to 4 meV (1% of that one).", "A doped cell is one arrangement, and not an average over them. So the arrangement, and the cell's shape, can decide the sign of a change, and of a trend with the share.", "The learned potential slightly favours polar forms. Of the first 135 cells that were searched again from another seed, two ended lower, by 1 and 4 meV per formula unit. "], "the anatase phase's energy over the rutile one's, in meV per formula unit": {"r²SCAN+rVV10": 39.0, "PBEsol": -23.6, "LDA": 5.7, "HSE06": -49.0, "methods_agree_on_the_sign": "no"}, "the α-PbO₂-type phase's energy over the rutile one's, in meV per formula unit": {"r²SCAN+rVV10": -15.2, "PBEsol": -14.8, "LDA": -21.7, "HSE06": 4.4, "methods_agree_on_the_sign": "no"}, "changes": {"from": "rutile TiO₂, stress-free", "the anatase phase's energy over the rutile one's, in meV per formula unit": {"r²SCAN+rVV10": 43.3, "PBEsol": 39.2, "LDA": 40.3, "HSE06": 42.3, "methods_agree_on_the_sign": "yes"}, "the α-PbO₂-type phase's energy over the rutile one's, in meV per formula unit": {"r²SCAN+rVV10": 11.4, "PBEsol": 7.6, "LDA": 6.8, "HSE06": 10.6, "methods_agree_on_the_sign": "yes"}}, "each_phase_in_r²SCAN+rVV10": {"rutile": {"space_group": "Imm2", "a_b_c_A": [4.607, 4.607, 2.986], "volume_per_formula_unit_A3": 31.69, "mean_bond_A_and_coordination": {"Sb": [1.994, 6.0], "Ti": [1.958, 5.8]}, "framework's_bonds": {"ideal": 48, "lost": 0, "new": 0}, "largest_shift_from_an_ideal_site_A": 0.11, "HSE06_gap_eV": 3.1}, "anatase": {"space_group": "Cm", "a_b_c_A": [3.805, 3.79, 9.658], "volume_per_formula_unit_A3": 34.83, "mean_bond_A_and_coordination": {"Ti": [1.952, 5.9], "Sb": [1.987, 6.0]}, "framework's_bonds": {"ideal": 48, "lost": 0, "new": 0}, "largest_shift_from_an_ideal_site_A": 0.1, "HSE06_gap_eV": 2.84}, "α-PbO₂-type": {"space_group": "P1", "a_b_c_A": [4.566, 5.528, 4.928], "volume_per_formula_unit_A3": 31.1, "mean_bond_A_and_coordination": {"Ti": [1.947, 5.5], "Sb": [1.998, 6.0]}, "framework's_bonds": {"ideal": 48, "lost": 0, "new": 0}, "largest_shift_from_an_ideal_site_A": 0.16, "HSE06_gap_eV": 3.01}}, "run_times": ["a search with the learned potential PET-MAD, 3 runs (24 atoms): 70 to 170 s each on 16 vCPUs (AMD EPYC).", "a search with the learned potential PET-MAD, 3 runs (24 atoms): 130 to 159 s each on 32 vCPUs (AMD EPYC).", "PBEsol relaxation in VASP, 13 runs (24 atoms): 66 to 544 s each on 16 vCPUs (AMD EPYC, Intel Xeon).", "PBEsol forces on displaced atoms in VASP, 8 runs (24 atoms): 697 to 1,489 s each on 16 vCPUs (AMD EPYC, Intel Xeon).", "r²SCAN+rVV10 relaxation in VASP, 3 runs (24 atoms): 294 to 871 s each on 16 vCPUs (AMD EPYC, Intel Xeon).", "PBEsol permittivity and Born charges by perturbation theory in VASP, 3 runs (24 atoms): 748 to 1,537 s each on 16 vCPUs (AMD EPYC).", "r²SCAN+rVV10 forces on displaced atoms in VASP, 8 runs (24 atoms): 501 to 1,407 s each on 16 vCPUs (AMD EPYC, Intel Xeon).", "r²SCAN+rVV10 relaxation under constant forces in VASP, 2 runs (24 atoms): 601 to 1,211 s each on 16 vCPUs (AMD EPYC).", "r²SCAN+rVV10 levels on a fine mesh in VASP (24 atoms): 634 s on 16 vCPUs (AMD EPYC).", "PBEsol relaxation under constant forces in VASP (24 atoms): 815 s on 16 vCPUs (AMD EPYC).", "PBEsol levels on a fine mesh in VASP, 4 runs (24 atoms): 250 to 338 s each on 16 vCPUs (AMD EPYC).", "LDA relaxation in VASP, 3 runs (24 atoms): 99 to 295 s each on 16 vCPUs (AMD EPYC).", "LDA forces on displaced atoms in VASP, 5 runs (24 atoms): 89 to 775 s each on 16 vCPUs (AMD EPYC, Intel Xeon).", "LDA permittivity and Born charges by perturbation theory in VASP (24 atoms): 1,459 s on 16 vCPUs (AMD EPYC).", "LDA relaxation under constant forces in VASP (24 atoms): 499 s on 16 vCPUs (AMD EPYC).", "LDA levels on a fine mesh in VASP (24 atoms): 262 s on 16 vCPUs (AMD EPYC).", "HSE06 single point in VASP, 3 runs (24 atoms): 663 to 805 s each on 32 vCPUs (AMD EPYC).", "dielectric-dependent hybrid single point in VASP (24 atoms): 709 s on 32 vCPUs (AMD EPYC)."]}